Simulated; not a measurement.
{"formula": "K4Cu4OCl10", "space_group": "C2/c", "property": "a calculation that gave no result", "of": {"calculation": "magnetocrystalline anisotropy", "settings": {"functional": "r2SCAN", "self-consistent": false}}, "method": {"name": "magnetocrystalline anisotropy, for the crystal as relaxed in r²SCAN+U (U = 3 eV on Cu)", "program": "dft"}, "notes": ["The remaining notes are on the crystal's structure and ground state.", "In our tests on five chlorides and bromides, the gap in r²SCAN with a U was up to 1.5 eV too narrow.", "r²SCAN+U can choose the wrong magnetic order, or give one to a crystal that really has none."], "structure": {"cell": {"a": 14.686, "b": 14.936, "c": 8.907, "beta": 104.22}, "sites": [["K", "8f", 0.1276, 0.0756, 0.1303], ["K", "8f", 0.1577, 0.3731, 0.3774], ["Cu", "8f", 0.062, 0.2082, 0.6303], ["Cu", "8f", 0.0941, 0.3572, 0.8835], ["O", "4e", 0, 0.7171, 0.25], ["Cl", "4e", 0, 0.5215, 0.25], ["Cl", "4e", 0, 0.9148, 0.25], ["Cl", "8f", 0.0503, 0.276, 0.0841], ["Cl", "8f", 0.1223, 0.1171, 0.4784], ["Cl", "8f", 0.1966, 0.2948, 0.728], ["Cl", "8f", 0.2063, 0.4391, 0.0425]], "relaxed_in": "r²SCAN+U (U = 3 eV on Cu)", "starting_structure": "a measured one from the Crystallography Open Database"}, "ground_state": {"method": "r²SCAN+U", "program": "dft", "energy_above_hull_meV_per_atom": 0, "magnetic_order": "antiferromagnetic"}, "notes_on_the_results": {"notes": ["The anisotropy is not settled, since second variation couldn't be solved, and self-consistent runs alone aren't made for an order of so low a symmetry. The finest k-mesh has 12 points, with a smearing of 0.05 eV."]}, "run_times": {"this_calculation": ["r²SCAN single point with force-theorem magnetic anisotropy, stopped by an error (38 atoms, 12 k-points, spin-polarised): 9.6 min on 16 vCPUs (Intel Xeon).", "r²SCAN single point (38 atoms, 12 k-points, spin-polarised): 95 s on 16 vCPUs (Intel Xeon).", "pymatgen, Ewald sums of magnetic dipoles: 2 s on 4 vCPUs (AMD EPYC).", "Together these used 3.0 vCPU-hours."]}}